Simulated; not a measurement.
{"formula": "SmVO4", "space_group": "I4_1/a", "property": "effective masses", "method": {"name": "r²SCAN without spin–orbit coupling or phonons, as the bare bands' conductivity masses, averaged over each edge's carriers at 300 K", "program": "Our DFT code and BoltzTraP2 26.3.1"}, "notes": ["A carrier's mass is the harmonic mean over directions.", "The distance to the next band is the least at one k-point, among the states within 0.1 eV of the edge.", "Real 4f levels, which are left out, can lie within the gap, and then take the place of a band edge.", "Coordinates of k are in the reciprocal axes of the conventional cell.", "The remaining notes are on the crystal's structure and ground state.", "A real form can lie above another if it is made at high pressure or temperature. DFT can also misrank two forms, as r²SCAN puts rutile above anatase, and hcp Co above bcc.", "Sm is calculated as trivalent, with its 4f electrons held in the core, so their moment and levels are left out. Its PAW file is pslibrary's, regenerated with an added f projector that was set by agreement with VASP.", "Sm's empty 4f level may really lie below the conduction band, and narrow the gap.", "The gap in r²SCAN is usually too narrow, unless a real 4f level lies inside it."], "caution": "Some of these results are doubtful; see the notes after them.", "structure": {"origin_choice": 2, "cell": {"a": 5.095, "c": 11.484}, "sites": [["Sm", "4a", 0, 0.25, 0.125], ["V", "4b", 0, 0.25, 0.625], ["O", "16f", 0.138, 0.0009, 0.2957]], "relaxed_in": "r²SCAN", "starting_structure": "a calculated one from the Materials Project"}, "values": {"electron_mass_mₑ": 3.1, "electron_masses_by_direction_mₑ": {"in the ab plane": 2.3, "along c": 12}, "electron_density_of_states_mass_mₑ": 6.3, "effective_density_of_conduction_states_at_300_K_per_cm3": 4e+20, "conduction_bottom_at": "zone-boundary point k = (0, 0, 1)", "distance_to_the_next_conduction_band_eV": 0.0, "hole_mass_mₑ": 3.1, "hole_masses_by_direction_mₑ": {"in the ab plane": 2.4, "along c": 7.3}, "hole_density_of_states_mass_mₑ": 6.3, "effective_density_of_valence_states_at_300_K_per_cm3": 4e+20, "valence_top_at": "Γ", "distance_to_the_next_valence_band_eV": 0.0}, "ground_state": {"method": "r²SCAN", "program": "our DFT code", "energy_above_hull_meV_per_atom": 21, "magnetic_order_without_4f_moments": "none"}, "notes_on_the_results": {"notes": ["Two bands meet at the conduction bottom, to within 5 meV.", "Two bands meet at the valence top, to within 5 meV.", "The remaining notes are on the crystal's structure and ground state.", "The crystal lies 21 meV per atom above another structure of this formula, a measured one (COD 1527826) in space group I4_1/amd."], "on_the_method": {"known_error": "We have no test on bands as narrow as its electrons' and holes', whose masses depend strongly on the functional, and whose real carriers often hop as small polarons."}}, "run_times": {"this_property": ["Our DFT code, r²SCAN single point with band energies, 2 runs (12 atoms, 75 k-points): 7 s (bands at 1 k-point) and 12 s (bands at 67 k-points) on 4 vCPUs (AMD EPYC).", "Our DFT code, r²SCAN single point with band energies, 4 runs (12 atoms, 75 k-points): from 9 s (bands at 263 k-points) to 12 s (bands at 320 k-points) on 16 vCPUs (AMD EPYC), summing to 42 s.", "BoltzTraP2, band interpolation and Boltzmann transport (12 atoms, 8 bands, 589 irreducible k-points): 15 s on 4 vCPUs (AMD EPYC).", "Together these used 13 vCPU-minutes."]}}